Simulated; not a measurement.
{"formula": "Al2TiCl8", "space_group": "P2_1/c", "property": "altermagnetism and spin splitting", "method": {"name": "r²SCAN+U+rVV10 (U = 1.4 eV on Ti)", "program": "dft", "known_error": "Its classing of a given order agreed with a second analysis for all 137 antiferromagnets in our tests, so it is as sure as the calculated order and structure."}, "notes": ["The remaining notes are on the crystal's structure and ground state.", "In our tests on five chlorides and bromides, the gap in r²SCAN with a U was up to 1.5 eV too narrow.", "r²SCAN+U+rVV10 can choose the wrong magnetic order, or give one to a crystal that really has none."], "structure": {"cell": {"a": 5.976, "b": 7.565, "c": 12.585, "beta": 93.39}, "sites": [["Al", "4e", 0.3885, 0.2416, 0.4094], ["Ti", "2a", 0, 0, 0], ["Cl", "4e", 0.2433, 0.0193, 0.839], ["Cl", "4e", 0.2682, 0.2421, 0.0691], ["Cl", "4e", 0.2479, 0.7492, 0.5861], ["Cl", "4e", 0.2735, 0.0113, 0.3315]], "relaxed_in": "r²SCAN+U+rVV10 (U = 1.4 eV on Ti)", "starting_structure": "a calculated one from the Materials Project"}, "values": {"is_altermagnet": false, "largest_spin_moment_within_a_sphere_μB": 1.57, "best_other_order_less_best_altermagnet_meV_per_magnetic_atom": -1.0}, "ground_state": {"method": "r²SCAN+U+rVV10", "program": "dft", "energy_above_hull_meV_per_atom": 21, "magnetic_order": "antiferromagnetic"}, "notes_on_the_results": {"notes": ["In the calculated order, spins are opposed in all of the Ti–Ti pairs at 5.98 Å and in half at 7.34 Å. The real crystal's pattern can be another.", "It isn't an altermagnet, since a translation takes one spin's atoms to the other's, which makes the two spins' bands the same at every k-point. Of the orders that were searched, the best altermagnet lies 1 meV per Ti higher. That compares the best order of each sort on the structure and k-points of the search's rougher runs, and so leaves out what each gains by relaxing."]}}